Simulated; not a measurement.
{"material": "amorphous SiO₂/largely crystalline HfO₂ with an oxide layer of 75% Ba and 25% Ca", "family": "dipole layers between amorphous silica and largely crystalline hafnia", "design": {"dopant": "Ca", "codopant": "Ba", "share": 75}, "added_cations_1e14_per_cm2": {"Ba": 5.44, "Ca": 1.81}, "method": "Learned potentials made this structure. NEP89 quenched the two films, and PET-MAD relaxed them, and then, with every mass set to 25 u, melted the middle of the stack at 5000 K, held it at 3200 K for 4.5 ps, cooled it to 1400 K in 9 ps and then to 100 K, and relaxed it. r²SCAN at 500 eV (PAW, Γ point, dipole correction) then relaxed it for up to 12 steps, towards 0.12 eV/Å. Atoms tagged 0 stayed where the potentials put them, and those tagged 2 moved as one body. The undoped stacks' and crystalline oxides' values were calculated beforehand in the DFT code, with the same PAW files. A threshold shift is the vacuum step of a blank, which is the same stack with a layer of HfO₂, less this stack's.", "check_against_measurements": "This method missed its check: for six elements, differences between mean shifts were 0.32 V off, where 0.25 was allowed and predicting no change gives 0.44. That supports a large change's direction, and not its size. The other quantities are unchecked. No measured shift was compared for Ba. No measured shift was compared for Ca.", "limits": "There is no silicon channel, gate metal or fixed charge, and the layer was put at the interface by hand. The potentials have no explicit long-range electrostatics. PET-MAD's energies favour large dipoles more than r²SCAN's do, so it probably exaggerates differences between layers. The slab's free faces can set its gap. The melt's height is fixed by an assumed volume for each oxide, which the added thickness mostly repeats.", "note": "This is one small glass. Its step scatters from glass to glass by 0.6 to 1.2 V, depending on the layer, so only the mean of many is a prediction. A state's shares are as the DFT code divides it among the atoms, and another division would give other shares.", "zero_of_the_shifts": "The blank only adds HfO₂ to HfO₂, which should shift nothing, yet its vacuum step lies 0.26 ± 0.05 V from that of the stack with no layer, for an unknown cause. So the zero of these shifts is unsure by about that much, and those from the blank were mostly more negative than the measured ones.", "threshold_shift_of_all_cells_V": {"mean": -1.33, "standard_error": 0.085, "cells": 128, "mean_from_the_stack_with_no_layer": -1.065}, "r2SCAN": {"vacuum_step_hafnia_less_silica_eV": -0.423, "slab_gap_eV": 3.548, "highest_filled_state_shares": {"O": 0.89, "Si": 0.0, "Hf": 0.01, "Ba": 0.07, "Ca": 0.02}, "lowest_empty_state_shares": {"O": 0.64, "Si": 0.15, "Hf": 0.04, "Ba": 0.17, "Ca": 0.0}, "threshold_shift_V": -1.222, "largest_force_left_eV_per_angstrom": 0.113, "dopants": {"Ba": {"effective_coordination_number": 4.65, "oxygen_bond_angstrom": 2.653, "share_of_its_oxygens_on_Si": 0.32, "share_of_its_oxygens_on_Hf": 0.63}, "Ca": {"effective_coordination_number": 5.16, "oxygen_bond_angstrom": 2.313, "share_of_its_oxygens_on_Si": 0.11, "share_of_its_oxygens_on_Hf": 0.78}}, "Si_O_Si_bridges": 46, "oxygens_on_one_Si": 4, "O_O_bonds": 0}, "structure_from_the_learned_potentials": {"cell_angstrom": [10.5, 10.5, 30.0], "elements": "O O O O O O Si Si Si O O O Si O Si Si Si Si O O O O O Si O O O Si O O Si O O O Si O O O Si O O Si O O O O O Si Si O Si O O O O O Si O O Si O Si O Si Si Si O O Si O O O O Hf Hf O Hf Hf O O Hf O O O Hf O O O O O O O Hf O Hf O O O O O Hf Hf O O O Hf Hf Hf O Hf O Hf O O O Hf O Hf O O O O O Hf O O O O O Hf O O Hf O Hf O O O Hf O O Hf Hf O Ba O O O Ba Ba Ba O O Ca O O Ca Ba O Ba", "tags": "1100110000001101000110000111010110110110110000010000101110000101010101111222211212222121212221212122212221121111211212122121111222121111111122121111111111111111", "positions_angstrom": [[3.713, 5.658, 11.17], [5.624, 6.555, 13.079], [2.245, 6.961, 6.229], [9.739, 0.756, 5.442], [0.615, 1.269, 11.461], [7.238, 9.992, 10.308], [4.377, 3.445, 7.01], [8.325, 4.834, 6.791], [2.793, 5.748, 7.158], [3.972, 4.904, 6.378], [1.731, 2.239, 9.081], [9.006, 8.667, 5.77], [4.051, 0.961, 11.997], [4.687, 1.83, 13.212], [6.05, 4.673, 9.019], [7.769, 0.056, 11.753], [5.438, 9.182, 6.847], [8.047, 7.608, 6.567], [8.058, 1.578, 7.213], [3.945, 4.515, 13.44], [3.548, 8.116, 10.632], [2.16, 9.079, 7.98], [0.265, 2.458, 7.019], [9.608, 6.411, 8.802], [4.755, 3.789, 8.571], [6.972, 3.846, 10.064], [3.142, 7.313, 13.103], [0.372, 10.179, 11.441], [3.973, 8.956, 6.172], [1.327, 9.102, 12.258], [6.451, 1.424, 7.091], [7.779, 1.69, 11.6], [5.743, 3.44, 15.084], [10.213, 9.863, 7.65], [10.212, 4.859, 11.508], [0.886, 3.829, 10.969], [1.187, 9.284, 5.572], [5.594, 6.156, 9.571], [5.161, 3.376, 13.616], [9.506, 5.06, 7.904], [9.664, 5.928, 10.352], [4.196, 5.992, 12.715], [5.422, 9.258, 8.49], [1.712, 4.614, 7.629], [3.032, 2.526, 6.897], [6.487, 8.022, 6.44], [5.645, 2.652, 6.379], [4.051, 6.651, 9.923], [9.346, 2.083, 6.353], [3.34, 6.514, 8.47], [2.411, 8.58, 6.444], [6.914, 4.845, 7.638], [6.358, 3.706, 12.558], [8.411, 7.38, 8.176], [0.558, 9.65, 9.983], [7.128, 10.053, 13.096], [1.557, 2.39, 10.688], [0.404, 7.352, 8.573], [8.251, 6.157, 5.854], [1.647, 2.975, 7.652], [6.047, 0.08, 6.287], [2.92, 8.586, 12.096], [5.942, 1.275, 8.624], [7.484, 3.292, 11.492], [10.173, 9.781, 6.029], [5.868, 10.443, 9.54], [8.738, 3.546, 5.869], [4.923, 0.443, 10.752], [0.667, 8.96, 8.594], [8.908, 3.941, 11.872], [3.606, 9.992, 12.642], [2.963, 2.002, 11.39], [0.209, 5.643, 12.784], [2.031, 4.438, 23.025], [9.028, 4.432, 23.031], [0.279, 0.296, 22.734], [0.284, 7.021, 24.126], [7.693, 5.521, 19.412], [3.903, 8.506, 19.149], [7.282, 5.547, 22.746], [0.3, 5.055, 20.275], [7.282, 0.298, 22.74], [5.533, 5.877, 24.558], [0.263, 3.018, 22.542], [3.78, 1.768, 24.126], [3.948, 5.864, 19.616], [2.029, 0.628, 24.543], [8.028, 1.499, 16.844], [5.528, 3.066, 24.511], [6.488, 7.18, 19.788], [2.039, 8.321, 24.49], [3.798, 8.27, 22.538], [0.275, 1.769, 24.125], [1.474, 6.828, 20.267], [3.789, 7.023, 24.126], [3.185, 0.533, 18.076], [9.035, 8.318, 24.503], [5.097, 1.804, 20.019], [2.035, 5.881, 24.549], [2.023, 3.068, 24.492], [5.534, 9.683, 23.022], [0.117, 8.362, 20.331], [9.031, 0.623, 24.551], [3.784, 0.298, 22.732], [5.539, 8.319, 24.501], [7.204, 9.095, 20.196], [5.03, 6.84, 18.236], [5.534, 4.432, 23.034], [7.455, 3.455, 18.934], [3.292, 7.445, 20.658], [7.555, 0.663, 19.617], [3.644, 0.227, 19.991], [5.526, 0.623, 24.549], [2.073, 4.418, 21.0], [3.476, 3.425, 18.301], [7.278, 1.769, 24.133], [5.426, 9.748, 20.903], [9.03, 9.682, 23.024], [0.672, 4.019, 18.679], [9.037, 5.876, 24.555], [3.788, 3.019, 22.545], [9.422, 6.742, 20.207], [3.786, 5.545, 22.741], [9.216, 7.705, 16.951], [8.875, 5.805, 17.852], [7.79, 8.884, 18.265], [0.018, 8.783, 18.426], [9.022, 3.066, 24.509], [7.276, 3.016, 22.548], [2.032, 9.687, 23.018], [2.525, 1.832, 20.248], [0.28, 5.544, 22.74], [3.783, 3.571, 20.237], [8.945, 4.337, 20.832], [6.959, 2.424, 20.491], [1.328, 2.428, 16.255], [9.046, 9.475, 20.933], [4.311, 7.518, 16.558], [1.768, 2.216, 18.137], [5.685, 4.164, 20.904], [0.278, 8.269, 22.54], [7.286, 7.023, 24.133], [8.933, 0.149, 17.917], [7.288, 8.267, 22.543], [5.499, 2.156, 17.237], [9.436, 9.697, 16.182], [10.458, 1.285, 18.438], [0.3, 7.205, 15.879], [5.753, 8.529, 14.643], [9.518, 7.724, 13.581], [2.108, 8.926, 16.848], [6.285, 5.432, 17.769], [7.893, 7.293, 15.497], [9.331, 3.327, 17.553], [9.186, 3.922, 15.408], [9.36, 10.009, 11.968], [7.321, 5.105, 15.69], [1.119, 4.78, 15.211], [2.115, 9.382, 20.851], [9.212, 1.582, 14.629]]}, "structure_after_r2SCAN": {"cell_angstrom": [10.5, 10.5, 30.0], "elements": "O O O O O O Si Si Si O O O Si O Si Si Si Si O O O O O Si O O O Si O O Si O O O Si O O O Si O O Si O O O O O Si Si O Si O O O O O Si O O Si O Si O Si Si Si O O Si O O O O Hf Hf O Hf Hf O O Hf O O O Hf O O O O O O O Hf O Hf O O O O O Hf Hf O O O Hf Hf Hf O Hf O Hf O O O Hf O Hf O O O O O Hf O O O O O Hf O O Hf O Hf O O O Hf O O Hf Hf O Ba O O O Ba Ba Ba O O Ca O O Ca Ba O Ba", "tags": "1100110000001101000110000111010110110110110000010000101110000101010101111222211212222121212221212122212221121111211212122121111222121111111122121111111111111111", "positions_angstrom": [[3.603, 5.606, 11.108], [5.469, 6.485, 13.036], [2.245, 6.961, 6.229], [9.739, 0.756, 5.442], [0.497, 1.242, 11.406], [7.18, 9.984, 10.307], [4.377, 3.445, 7.01], [8.325, 4.834, 6.791], [2.793, 5.748, 7.158], [3.972, 4.904, 6.378], [1.731, 2.239, 9.081], [9.006, 8.667, 5.77], [3.964, 0.899, 11.97], [4.605, 1.759, 13.173], [6.05, 4.673, 9.019], [7.691, 0.04, 11.758], [5.438, 9.182, 6.847], [8.047, 7.608, 6.567], [8.058, 1.578, 7.213], [3.785, 4.427, 13.337], [3.5, 8.086, 10.62], [2.16, 9.079, 7.98], [0.265, 2.458, 7.019], [9.608, 6.411, 8.802], [4.755, 3.789, 8.571], [6.95, 3.814, 10.044], [2.996, 7.242, 13.055], [0.286, 10.147, 11.442], [3.973, 8.956, 6.172], [1.246, 9.079, 12.261], [6.451, 1.424, 7.091], [7.737, 1.671, 11.594], [5.497, 3.386, 15.044], [10.213, 9.863, 7.65], [10.145, 4.843, 11.513], [0.793, 3.796, 10.95], [1.187, 9.284, 5.572], [5.577, 6.14, 9.594], [5.017, 3.324, 13.548], [9.506, 5.06, 7.904], [9.64, 5.934, 10.348], [4.045, 5.921, 12.672], [5.422, 9.258, 8.49], [1.712, 4.614, 7.629], [3.032, 2.526, 6.897], [6.487, 8.022, 6.44], [5.645, 2.652, 6.379], [4.025, 6.628, 9.929], [9.346, 2.083, 6.353], [3.34, 6.514, 8.47], [2.411, 8.58, 6.444], [6.914, 4.845, 7.638], [6.247, 3.652, 12.523], [8.411, 7.38, 8.176], [0.528, 9.624, 9.986], [7.012, 10.029, 13.076], [1.473, 2.36, 10.683], [0.404, 7.352, 8.573], [8.251, 6.157, 5.854], [1.647, 2.975, 7.652], [6.047, 0.08, 6.287], [2.831, 8.533, 12.074], [5.942, 1.275, 8.624], [7.416, 3.268, 11.494], [10.173, 9.781, 6.029], [5.825, 10.445, 9.537], [8.738, 3.546, 5.869], [4.816, 0.418, 10.696], [0.667, 8.96, 8.594], [8.818, 3.961, 11.861], [3.542, 9.926, 12.609], [2.856, 1.938, 11.402], [0.134, 5.609, 12.799], [1.509, 4.206, 22.879], [8.506, 4.2, 22.885], [-0.243, 0.064, 22.588], [-0.238, 6.789, 23.981], [7.182, 5.297, 19.288], [3.378, 8.279, 18.987], [6.76, 5.315, 22.601], [-0.192, 4.837, 20.118], [6.76, 0.066, 22.594], [5.011, 5.646, 24.412], [-0.259, 2.786, 22.397], [3.258, 1.536, 23.98], [3.434, 5.645, 19.466], [1.507, 0.396, 24.398], [7.574, 1.275, 16.69], [5.006, 2.834, 24.365], [5.991, 6.974, 19.607], [1.517, 8.089, 24.344], [3.276, 8.039, 22.392], [-0.247, 1.538, 23.98], [0.966, 6.605, 20.109], [3.267, 6.792, 23.98], [2.718, 0.33, 17.94], [8.513, 8.087, 24.358], [4.589, 1.595, 19.888], [1.513, 5.65, 24.404], [1.501, 2.836, 24.347], [5.012, 9.451, 22.876], [-0.379, 8.15, 20.213], [8.509, 0.391, 24.405], [3.262, 0.066, 22.586], [5.017, 8.088, 24.355], [6.704, 8.892, 20.043], [4.551, 6.616, 18.094], [5.012, 4.2, 22.888], [6.948, 3.213, 18.803], [2.782, 7.225, 20.506], [7.025, 0.436, 19.453], [3.156, 0.012, 19.86], [5.004, 0.391, 24.403], [1.56, 4.194, 20.849], [2.967, 3.223, 18.156], [6.756, 1.538, 23.987], [4.912, 9.506, 20.751], [8.508, 9.45, 22.878], [0.198, 3.818, 18.507], [8.515, 5.644, 24.409], [3.266, 2.787, 22.399], [8.914, 6.53, 20.034], [3.264, 5.313, 22.596], [8.828, 7.487, 16.897], [8.353, 5.572, 17.705], [7.331, 8.658, 18.11], [-0.44, 8.609, 18.315], [8.5, 2.834, 24.363], [6.754, 2.784, 22.402], [1.51, 9.455, 22.872], [2.016, 1.608, 20.096], [-0.242, 5.312, 22.595], [3.274, 3.36, 20.095], [8.442, 4.114, 20.675], [6.454, 2.198, 20.366], [0.929, 2.093, 16.081], [8.534, 9.257, 20.784], [3.954, 7.372, 16.397], [1.289, 1.975, 17.995], [5.189, 3.955, 20.748], [-0.244, 8.037, 22.395], [6.764, 6.791, 23.987], [8.456, -0.066, 17.78], [6.766, 8.036, 22.397], [5.057, 2.045, 17.128], [9.028, 9.481, 16.054], [9.956, 1.108, 18.31], [-0.062, 6.996, 15.859], [5.563, 8.461, 14.633], [9.283, 7.639, 13.573], [1.718, 8.736, 16.737], [5.775, 5.176, 17.656], [7.587, 7.118, 15.371], [8.83, 3.092, 17.484], [8.897, 3.745, 15.351], [9.272, 9.962, 11.951], [7.039, 4.959, 15.648], [0.782, 4.589, 15.265], [1.604, 9.157, 20.708], [9.027, 1.391, 14.609]]}, "run_times": ["melt and quench of 2 cells with the learned potential PET-MAD, 64 runs (160 atoms): 2,040 to 4,809 s each on 4 vCPUs (AMD EPYC, Intel Xeon).", "r²SCAN relaxation, 128 runs (160 atoms): 93 to 1,182 s each on 16 vCPUs (AMD EPYC, Intel Xeon).", "HSE06 single point, 4 runs (160 atoms): 399 to 710 s each on 16 vCPUs (AMD EPYC, Intel Xeon)."]}